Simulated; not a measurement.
{"formula": "CaBiO3", "space_group": "P2_1/c", "property": "point defect", "of": {"defect": "O vacancy", "site": ["O", "4e", 0.1396, 0.1805, 0.4396]}, "method": {"name": "r²SCAN supercell at one k-point, searched from several starting structures in PBEsol, corrected for its size, and set against HSE06's band edges", "program": "VASP 6.6.1, with our DFT code for the band edges and the permittivity, and pydefect 0.10.1 for the correction", "known_error": "Seven anion vacancies' levels were 0.6 eV from measured ones on average; formation energies were 0.5 eV off for Schottky and Frenkel pairs, nearly all in halides, and a like calculation of neutral oxygen vacancies was 0.8 eV off."}, "notes": ["The band edges are HSE06's, by our DFT code, 1.6 eV apart. Aligned by the mean electrostatic potential, HSE06's valence-band top lies 0.39 eV below r²SCAN's, and its conduction-band bottom 0.18 eV above r²SCAN's, whose gap is 1.01 eV with the supercell's settings. These values leave out spin–orbit coupling, which narrows the ground state's gap by 0.10 eV. Unless it is said below, a deep level stays put while those edges move, so its depth changes by that edge's shift.", "The remaining notes are on the crystal's structure and ground state.", "With spin–orbit coupling a gap in r²SCAN is usually too narrow, so it needn't be nearer the real one than the gap without."], "caution": "Some of these results are doubtful; see the notes after them.", "structure": {"cell": {"a": 5.744, "b": 6.015, "c": 10.08, "beta": 124.4}, "sites": [["Ca", "4e", 0.2279, 0.0565, 0.7443], ["Bi", "2a", 0, 0, 0], ["Bi", "2d", 0.5, 0, 0.5], ["O", "4e", 0.1396, 0.1805, 0.4396], ["O", "4e", 0.2457, 0.7087, 0.4212], ["O", "4e", 0.397, 0.0693, 0.265]], "relaxed_in": "r²SCAN", "starting_structure": "a calculated one from the Materials Project"}, "values": {"stable_charges": null, "transition_levels": null, "formation_energy_with_fermi_level_at_valence_band_top_eV": null, "formation_energy_with_fermi_level_in_mid_gap_eV": null}, "ground_state": {"method": "r²SCAN", "program": "our DFT code", "energy_above_hull_meV_per_atom": 20, "magnetic_order": "none"}, "notes_on_the_results": {"notes": ["By its imaginary polar vibration the perfect crystal would distort at 0 K, and these numbers are for the undistorted form.", "Charges from +2 to −2 were calculated, in a supercell of 80 atoms whose images lie 11.5 Å apart. There, at one mean-value k-point, away from Γ, VASP relaxed 14 defect structures with PBEsol, and then, with r²SCAN, the best at each charge that the defect held. A relaxation stops, often at its first step in the second functional, once it is predicted to gain under 4 meV more in the first or 8 meV in the second, and that gain is counted. One that runs out of steps may have up to 50 meV left. The size correction (after Kumagai and Oba) uses a static permittivity taken as 26 to over 200 by axis. In our DFT code's perturbation theory with r²SCAN a polar vibration is imaginary, at 44i cm⁻¹, so the crystal has no static permittivity of its own, and that vibration is taken as real and very soft. Of three sites it is on the one that is lowest at a charge of 0, by 0.07 and 0.41 eV in PBEsol. Its other charges were started only there, and on another site its levels may differ.", "The defect's levels aren't settled, since the perfect crystal itself gains by the distortion that the defect sets off.", "What follows is what came out all the same, and none of it is settled. Started from the distortion around one of the defect's states, the perfect supercell falls by 0.19 eV in PBEsol, and each state's energy may hold a gain of that kind. As the Fermi level rises through the gap, the defect's charge goes from +2 to 0, then −2. (+2/0) isn't settled: at a charge of +1, its electron might trap itself in so polar a crystal, and no distortion that would trap it was calculated. Whatever that state's energy, the charges +2 and 0 cross 0.50 eV above the valence-band top and 1.08 eV below the conduction-band bottom. The charge of 0 may not be stable at all, since the state at a charge of +1 may lie lower. (0/−2) lies 1.07 eV above the valence-band top and 0.52 eV below the conduction-band bottom. It takes more than one electron at once (negative U), and there the charge −1 lies 0.18 eV higher.", "At a charge of 0, its 2 nearest Bi (at first 2.10 to 2.29 Å away) move about 0.1 Å inwards, and its nearest Ca (at first 2.35 Å away) moves about 0.25 Å outwards. At a charge of +2, its 2 nearest Bi (at first 2.10 to 2.29 Å away) move about 0.05 Å inwards, and its nearest Ca (at first 2.35 Å away) moves about 0.15 Å outwards. At a charge of −2, its 2 nearest Bi (at first 2.10 to 2.29 Å away) move about 0.05 Å inwards, and its nearest Ca (at first 2.35 Å away) moves about 0.2 Å outwards.", "Formation energy, not settled: 0.79 eV with the Fermi level in mid-gap (−0.21 eV at the valence-band top and −0.24 eV at the conduction-band bottom), with a chemical potential, counted from the element at 0 K, of −0.32 eV for O, in equilibrium with solid Ca₄Bi₂O₉ (structure by analogy) and solid CaBi₂O₄ from the Materials Project. By these energies the crystal can't form from O₂ at 1000 K and 1 bar (−1.10 eV for O), so, of the growths that its competing phases allow, the one that needs the least of that gas is taken, whether or not it is the best. Where the energy is below zero, the defect would form until it had moved the Fermi level. These energies put the crystal 19 meV per atom above its competing phases of other formulas, which is within the functional's error, so it is taken as level with them, which narrows the chemical potentials' range or fixes them.", "At a charge of −2 the defect can capture a hole from the valence-band top, which frees 0.89 eV. Its luminescence isn't settled, since with the atoms held the charge of −1 didn't stay on the defect, so these numbers are only for information. The atoms then move, by 2.4 amu^½ Å in mass-weighted distance, and give 0.55 eV to phonons, so the emission peaks at 0.34 eV. Of that relaxation, 0.15 eV is the correction for the cell's size, mostly for the ions' polarisation beyond it. The motion and its forces are only those within the cell. By the forces that set off that motion, the phonons' mean energy is 46 meV, and so the Huang–Rhys factor is 12. That makes the band 0.38 eV wide at half its height in the cold, and 0.44 eV at 300 K. The two states' parabolas cross 0.05 eV up, which is the classical barrier to capture without light. Any error in HSE06's gap passes into these energies. This capture is at the level (−1/−2), 0.89 eV above the valence-band top and 0.69 eV below the conduction-band bottom. That isn't among the levels above, since the state at a charge of −1 misses being stable by 0.18 eV where it comes nearest. In that state, with one unpaired electron and 81% of the atoms' spin on six O and one Bi, its 2 nearest Bi (at first 2.10 to 2.29 Å away) move about 0.05 Å inwards, and its nearest Ca (at first 2.35 Å away) moves about 0.2 Å outwards.", "These further numbers aren't settled. With a calculated band mass of 0.6 free-electron masses, a hydrogen-like model would bind the electron at a charge of +1 by under 0.01 eV.", "The remaining notes are on the crystal's structure and ground state.", "The crystal lies 20 meV per atom above another structure of this formula, one from OQMD in space group R3.", "At its size, the gap in r²SCAN is typically 20 to 40% too narrow, by our tests, and can be under half the real one."]}, "run_times": {"this_property": ["Our DFT code, r²SCAN single point (20 atoms, 36 k-points): 12 s on 4 vCPUs (AMD EPYC).", "Our DFT code, HSE06 single point with band energies (20 atoms, 60 k-points, bands at 7 k-points): 5.2 min on 16 vCPUs (AMD EPYC).", "Our DFT code, r²SCAN single point with band energies (20 atoms, 64 k-points, bands at 4 k-points): 20 s on 4 vCPUs (AMD EPYC).", "Our DFT code, r²SCAN DFPT Γ-point phonons, permittivity and Born charges with their ground state (20 atoms, 60 k-points, further k-points of its own for the field's response): 1.8 min on 16 vCPUs (AMD EPYC).", "pydefect, finite-size charge corrections, 15 runs: 2 to 4 s each on 4 vCPUs, summing to 47 s.", "Its runs, timed or not, include those on the perfect crystal, and any on an element, but not those behind its hull of competing phases."]}}